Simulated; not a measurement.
{"formula": "YMnRhGe2", "space_group": "I-4m2", "property": "Bader charges", "method": {"name": "r²SCAN, with Bader's analysis of the density", "program": "our DFT code", "known_error": "In our tests on over 100 crystals, our DFT code's and VASP's mean charges of an element differed by 0.01 e in the median, and by about 0.3 e at most, in perchlorates, where our DFT code's match a calculation with all the electrons."}, "notes": ["A Bader charge is not an oxidation state: in a salt it's usually smaller, and in an alloy it also counts how the atoms share the space.", "Our own script averages the atoms' charges, and gives any maximum of the density on a bond between two like atoms of a non-metal or metalloid to those atoms.", "Electrons between the atoms, as in an electride, count as an atom's unless the density has a maximum there.", "The remaining notes are on the crystal's structure and ground state.", "r²SCAN can give a metal moments that are too large, or that the real one lacks, and can choose the wrong order."], "caution": "The crystal's structure or ground state is in some doubt; see the notes after the results.", "structure": {"cell": {"a": 4.027, "c": 10.811}, "sites": [["Y", "2a", 0, 0, 0], ["Mn", "2c", 0, 0.5, 0.25], ["Rh", "2d", 0, 0.5, 0.75], ["Ge", "4e", 0, 0, 0.3854]], "relaxed_in": "r²SCAN", "starting_structure": "a calculated one from the Alexandria database"}, "values": {"mean_charges_e": {"Y": 1.71, "Mn": 0.61, "Rh": -0.88, "Ge": -0.72}, "mean_basin_volumes_Å3": {"Y": 15.6, "Mn": 12.6, "Rh": 20.2, "Ge": 19.6}}, "ground_state": {"method": "r²SCAN", "program": "our DFT code", "energy_above_hull_meV_per_atom": 0, "magnetic_order": "antiferromagnetic"}, "notes_on_the_results": {"notes": ["The remaining notes are on the crystal's structure and ground state.", "In its magnetic order, a distortion shifts atoms by up to 0.01 Å, which is averaged out in the structure that is given."]}, "run_times": {"this_property": ["Our DFT code, r²SCAN single point with Bader charges (10 atoms, 540 k-points, spin-polarised): 39 s on 16 vCPUs (AMD EPYC)."]}}